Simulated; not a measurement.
{"formula": "Ni2Pt2Cu", "space_group": "Immm", "property": "optical response and colour of a metal", "method": {"name": "r²SCAN", "program": "dft", "known_error": "In our tests on 21 metals, its reflectance near 633 nm missed the measured one by 4 percentage points in the median, but by 19 to 28 in copper, TiN and AuAl₂, and in an earlier test by 38 in VN."}, "notes": ["The spectrum is that of independent particles, without local fields or spin–orbit coupling. The free electrons' damping isn't calculated, but taken as 0.1 eV. The transitions between bands are smeared by 0.1 eV, and their lifetimes, which would smooth peaks and dips, are left out.", "A reflectance is a flat surface's at normal incidence, and the colour is that of its mirror reflection in daylight. They and ε are means over polarisations. The film is free-standing and has that mean ε, and the sunlight is AM1.5G. The sphere is far smaller than the wavelength, and a value for a range is a mean over photon energy.", "r²SCAN puts the filled d bands of Cu too high, so any transitions from them begin too low, in a true metal by some tenths of an eV. These are the figures of the magnetic order that is given, and can change much with that order. The plasma energy and colour can be far off if the moments are false.", "The lowest plasmon is taken as the first energy at which ε₁ rises through zero with an ε₂ under 2, or under 5 if that zero is sharp.", "The remaining notes are on the crystal's structure and ground state.", "r²SCAN can give a metal moments that are too large, or that the real one lacks, and can choose the wrong order."], "values": {"unscreened_plasma_energy_of_free_electrons_eV": 5.52, "least_unscreened_plasma_energy_over_polarisations_eV": 4.53, "polarisation_of_plasmon_and_onset": "along a", "lowest_plasmon_eV": null, "interband_onset_eV": null, "reflectance_percent": {"450 nm": 63, "550 nm": 66, "633 nm": 70, "650 nm": 71}, "permittivity_at_633_nm": {"ε1": -15, "ε2": 22}, "interband_ε2": {"0.5 eV": 93, "0.75 eV": 79, "1 eV": 63, "1.25 eV": 43, "1.5 eV": 33, "2 eV": 21, "3 eV": 12, "5 eV": 5.4}, "plasmonic_quality_−ε1/ε2_at_633_nm": 0.68, "colour_CIELAB": {"L*": 85, "a*": 2, "b*": 3, "C*": 4}, "sunlight_absorbed_by_an_opaque_piece_percent": 28, "daylight_through_a_10_nm_film_percent": 21, "width_of_hyperbolic_range_eV": 0.0, "absorption_of_a_small_sphere_in_water_um2_per_um3": {"400 to 700 nm": 14, "700 to 1350 nm": 3.1}, "mean_interband_ε2_from_800_to_2500_nm": 60}, "structure": {"cell": {"a": 2.673, "b": 3.691, "c": 13.116}, "sites": [["Ni", "4i", 0, 0, 0.4056], ["Pt", "4i", 0, 0, 0.1911], ["Cu", "2a", 0, 0, 0]], "relaxed_in": "r²SCAN", "starting_structure": "a calculated one from the Alexandria database"}, "ground_state": {"method": "r²SCAN", "program": "dft", "energy_above_hull_meV_per_atom": 94, "magnetic_order": "ferromagnetic"}, "notes_on_the_results": {"notes": ["The free electrons' plasma energy is 5.52 eV (6.5 along a, 5.4 along b and 4.5 along c). The plasmon is given for light polarised along a, where the crystal conducts best. That polarisation's ε₁ first rises through zero at 6.41 eV, but with an ε₂ of 4.9 that is too damped to count as a plasmon. With such a loss a zero counts only if its width is under a fifth of its energy, and this one's width is 5.94 eV. That polarisation has no plasmon up to 24 eV.", "For light polarised along a, the ε₂ of the transitions between bands is already over 1 at 0.3 eV, the lowest energy that is looked at, so no onset is given.", "At 633 nm, depending on the polarisation, it reflects 68% along a, 70% along b and 73% along c, a contrast of 5 points.", "The absorption of a small sphere of it in water has no strong, clear peak between 0.5 and 5 eV, but rises to 91 μm² per μm³ by 5 eV. The sphere's plasmon needs ε₁ near −3.5 and a small ε₂.", "From 7.44 eV to 8 eV, the highest that is looked at, ε₁ is negative for one polarisation and positive for another, and that is the widest of several such stretches. But to count as hyperbolic it has to be larger in size than ε₂ in both, and no such range is 0.05 eV wide. Within that stretch it comes nearest at 7.80 eV, where ε is −0.53 + 3.6i along a, 0.32 + 3.7i along b and −0.23 + 3.6i along c."]}, "run_times": {"this_property": ["r²SCAN single point with independent-particle optics (5 atoms, 1,620 k-points, 810-point k-mesh for the optics, 92 bands, k·p interpolation between the k-points, spin-polarised): 3.8 min on 4 vCPUs (Intel Xeon)."]}}